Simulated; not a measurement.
{"formula": "Sr3O2(AsO4)", "space_group": "Cmc2_1", "property": "relaxed structure and formation energy", "method": {"name": "r²SCAN", "program": "dft", "known_error": "On oxides and halides in our tests, it missed measured formation enthalpies by 0.07 eV per atom and volumes by 1% on average. Its competing phases and elements may have used one too. Put on one zero, their energies agreed within 0.13 meV per atom in nine of ten, but about one magnetic run in fifty ended in another state."}, "notes": ["A learned potential took the relaxation's first steps, and DFT finished it. No distortion of lower symmetry was looked for, except any that an order of spins or orbitals brings, so the crystal may be unstable against one.", "The hull is built from a list of measured and predicted phases of these elements, in the same method. Most of those were relaxed by a learned potential and then loosely by DFT, which in a few left the potential's cell as it was.", "A label such as Sr1 counts that element's sites, in the structure's order.", "The formation energy is relative to fcc Sr (ferromagnetic in r²SCAN, unlike the real metal; the moments lower that metal by about 8 meV per Sr atom), black As (not its usual form) and O₂ molecules.", "Our list of phases has no other structure of this formula, so none was compared.", "Its gap is called direct or indirect in the zone of the magnetic cell, which is twice as large as the crystal's primitive cell and folds its bands.", "Where the moments lie on non-metals, the gap in r²SCAN can be far narrower than a hybrid functional's.", "r²SCAN can choose the wrong magnetic order, or give one to a crystal that really has none."], "caution": "Some of these results are doubtful; see the notes after them.", "structure": {"cell": {"a": 9.915, "b": 12.426, "c": 5.418}, "sites": [["Sr", "4a", 0, 0.1035, 0], ["Sr", "8b", 0.1947, 0.3915, 0.0338], ["As", "4a", 0, 0.3057, 0.5755], ["O", "4a", 0, 0.2945, 0.2637], ["O", "4a", 0, 0.4353, 0.6765], ["O", "8b", 0.1375, 0.2453, 0.7011], ["O", "8b", 0.1619, 0.009, 0.2688]], "relaxed_in": "r²SCAN", "before_relaxation": {"source": "a calculated one from the Alexandria database", "space_group": "Cmc2_1", "cell": {"a": 10.005, "b": 12.571, "c": 5.519}, "sites": [["Sr", "4a", 0, 0.102, 0], ["Sr", "8b", 0.196, 0.3915, 0.0351], ["As", "4a", 0, 0.3055, 0.5794], ["O", "4a", 0, 0.2956, 0.267], ["O", "4a", 0, 0.4354, 0.6849], ["O", "8b", 0.1384, 0.2444, 0.7061], ["O", "8b", 0.1619, 0.0108, 0.2684]]}}, "values": {"formation_energy_eV_per_atom": -2.466, "energy_above_hull_meV_per_atom": 83, "cohesive_energy_eV_per_atom": 5.0, "band_gap_eV": 1.42, "gap_is_direct": true, "least_direct_gap_eV": 1.42, "density_g_per_cm3": 4.32, "volume_Å3_per_atom": 16.69, "magnetic_order": "antiferromagnetic", "kind_of_order_is_decided_in_this_method": true, "net_moment_μB_per_formula_unit": 0.0, "dimensions_of_bonding": 3, "is_polar": true, "nearest_neighbours_Å": {"As–O": 1.69, "Sr–O": 2.37}, "neighbours": {"Sr1 and Sr2": "7 O at 2.37 to 2.99 Å", "As": "4 O (1 at 1.69 and 3 at 1.70 Å) [AsO₄ tetrahedron, angles 107 to 113°]", "O1 and O3": "1 As at 1.69 to 1.70 Å and 3 Sr at 2.55 to 2.77 Å", "O2": "1 As at 1.70 Å and 4 Sr (2 at 2.79 and 2 at 2.99 Å)", "O4": "4 Sr (1 at 2.37, 1 at 2.40 and 2 at 2.47 Å)"}, "shortest_distances_of_other_pairs_Å": {"Sr–As": 3.32, "Sr–Sr": 3.73}, "lowest_mixture_of_other_formulas": [{"formula": "Sr5(AsO4)3(O2)", "space_group": "P6_3/m", "share_of_atoms": 0.733, "formation_energy_eV_per_atom": -2.394, "structure_is_by_analogy": true}, {"formula": "SrO", "space_group": "Fm-3m", "share_of_atoms": 0.267, "formation_energy_eV_per_atom": -2.976, "structure_is_from": "the Materials Project"}], "energy_above_that_mixture_meV_per_atom": 83}, "notes_on_the_results": {"notes": ["Through its 7 O, Sr1 shares edges with 8 Sr and 1 As, and corners with 2 Sr and 1 As. Through its 7 O, Sr2 shares a face with 1 Sr, edges with 5 Sr and 1 As, and corners with 5 Sr and 3 As. Through its 4 O, As shares edges with 3 Sr, and corners with 7 Sr.", "In its magnetic order, a distortion strains the crystal by up to 0.4% and shifts atoms by up to 0.08 Å, which is averaged out in the structure that is given."]}, "run_times": {"relaxation_and_ground_state": ["The learned potential PET-MAD, first guess at the structure, which DFT may not use (20 atoms): 10 s on 4 vCPUs (Intel Xeon).", "r²SCAN single point, 6 runs (20 atoms): from 19 s (48 k-points, light settings) to 36 s (54 k-points, spin-polarised, light settings) on 4 vCPUs (AMD EPYC), summing to 2.6 min.", "r²SCAN single point, 22 runs (spin-polarised): from 13 s (20 atoms, 48 k-points, light settings) to 86 s (40 atoms, 64 k-points) on 16 vCPUs (AMD EPYC), summing to 10 min.", "r²SCAN relaxation, 5 runs (spin-polarised): from 29 s (20 atoms, 54 k-points, 6 steps) to 2.6 min (40 atoms, 64 k-points, 5 steps) on 16 vCPUs (AMD EPYC), summing to 7.4 min.", "r²SCAN single point (20 atoms, 48 k-points, spin-polarised, light settings): 36 s on 16 vCPUs (AMD EPYC).", "r²SCAN single point with band energies, 2 runs (40 atoms, 64 k-points, spin-polarised): 3.3 min (bands at 56 k-points) and 3.8 min (bands at 95 k-points) on 16 vCPUs (AMD EPYC).", "Together these used 6.9 vCPU-hours."]}}